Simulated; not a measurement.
{"formula": "Cu5Au4Al", "space_group": "P-1", "property": "orbital make-up of the electronic states", "method": {"name": "r²SCAN, with Löwdin's projections of the states", "program": "our DFT code", "known_error": "In our tests on 61 crystals, our DFT code and VASP agreed within 0.05 eV on a centre and 1 point on a share nine times in ten, but another choice of orbitals often changes a share by 10 to 60% of itself, and typically moves a centre by 0.1 eV, or by 0.3 for an early metal's d and 0.7 for a metal's p."}, "notes": ["Our DFT code projects the states on free atoms' orbitals, made orthogonal by Löwdin's method, and our own script averages over energy, so counts and shares are approximate.", "A shell's centre is the mean energy of the middle 80% of its filled states, over all its element's atoms, and its marks are the means around their 10% and 90% points. Its count includes its share of the bonds, so a formally empty shell has one too.", "Energies are from the Fermi level, and states are counted down to −12 eV, or −17 for Al 3p. A shell may have gaps between its marks, so its centre is a mean and needn't be a level. Weight in a distant band can pull a mark far out, and the centre too.", "Densities of states are of both spins, and are converged to about 5%, except beside narrow peaks and in dips. Those at the Fermi level are averaged over about 0.1 eV, so beside a steep edge they take in its tail.", "These states are calculated without spin–orbit coupling, which would split Au 5d."], "caution": "Some of these results are doubtful; see the notes after them.", "values": {"filled_shells": {"Cu 3d": {"electrons_per_atom": 9.8, "centre_eV": -2.74, "lower_mark_eV": -4.5, "upper_mark_eV": -1.9}, "Au 5d": {"electrons_per_atom": 9.7, "centre_eV": -5.22, "lower_mark_eV": -6.8, "upper_mark_eV": -2.7}, "Al 3p": {"electrons_per_atom": 2.7, "centre_eV": -4.45, "lower_mark_eV": -7.8, "upper_mark_eV": -0.6}}, "states_at_the_fermi_level_per_eV_per_atom": 0.29, "mean_states_per_eV_per_atom_in_ranges_from_the_fermi_level": {"−1.5 to 0 eV": 0.33, "−0.3 to 0 eV": 0.3, "0 to 0.3 eV": 0.27, "0 to 1.5 eV": 0.26}, "shares_at_the_fermi_level_percent": {"Cu 3d": 17, "Al 3p": 17, "Au 5d": 13, "the rest": 53}, "states_at_the_fermi_level_per_eV_per_atom_of_its_element": {"Cu 3d": 0.1, "Au 5d": 0.094, "Al 3p": 0.48}}, "structure": {"cell": {"a": 4.591, "b": 5.393, "c": 6.223, "alpha": 76.39, "beta": 74.41, "gamma": 77.51}, "sites": [["Cu", "1a", 0, 0, 0], ["Cu", "2i", 0.2155, 0.2857, 0.6101], ["Cu", "2i", 0.4061, 0.0939, 0.1922], ["Au", "2i", 0.1886, 0.7976, 0.6149], ["Au", "2i", 0.3744, 0.6067, 0.2023], ["Al", "1c", 0, 0.5, 0]], "relaxed_in": "r²SCAN", "starting_structure": "a calculated one from the Alexandria database"}, "ground_state": {"method": "r²SCAN", "program": "our DFT code", "energy_above_hull_meV_per_atom": 10, "magnetic_order": "none"}, "notes_on_the_results": {"notes": ["Within 1.5 eV of the Fermi level the density of states, per eV and atom and averaged over about 0.1 eV, is highest (0.50) at the lower end of that range. Within 1.5 eV of the Fermi level it is lowest (0.23) at the upper end of that range.", "The rest of the states lies in shells that aren't named, such as most elements' outer s, or in no orbital, as between the atoms. At the Fermi level it is so large that the named shells are a poor description. Most metals' empty p shells aren't projected on, so their neighbours' counts and shares take in part of that weight."]}, "run_times": {"this_property": ["Our DFT code, r²SCAN single point with density of states (10 atoms, 336 k-points, 2,145-point k-mesh for the density of states): 61 s on 16 vCPUs (AMD EPYC)."]}}